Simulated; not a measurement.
{"formula": "(C4H6O2N2)(C2H2O4)·2H2O", "space_group": "P-1", "property": "electric field gradients and quadrupole couplings", "method": {"name": "r²SCAN+rVV10", "program": "dft", "known_error": "In our tests on 74 crystals, 83 quadrupole couplings of various elements lay typically 10% from the measured ones, and within 25% four times in five, though small ones can be far off."}, "notes": ["The gradients are for atoms at rest. Vzz is the tensor's principal value of largest size. A coupling is the size of eQVzz/h, for the isotope's tabulated quadrupole moment Q (Stone, IAEA, INDC(NDS)-0833, 2021). A site's number counts its element's sites in the structure's order.", "Our tests had no ²H, and no ¹⁴N in a molecule. Where water or a CH₃, NH₃ or NH₄ group turns, a measured coupling is an average, and can be far smaller.", "The remaining notes are on the crystal's structure and ground state.", "In a crystal of molecules, the gap in r²SCAN+rVV10 was typically 35 to 45% narrower than by G₀W₀ in our tests."], "caution": "Some of these results are doubtful; see the notes after them.", "structure": {"cell": {"a": 6.094, "b": 6.064, "c": 7.18, "alpha": 84.91, "beta": 82.35, "gamma": 65.17}, "sites": [["C", "2i", 0.1015, 0.2847, 0.1217], ["C", "2i", 0.1563, 0.6136, 0.9234], ["C", "2i", 0.3982, 0.5999, 0.4486], ["H", "2i", 0.0645, 0.6852, 0.3897], ["H", "2i", 0.099, 0.2802, 0.2745], ["H", "2i", 0.1908, -0.0021, 0.7445], ["H", "2i", 0.1879, 0.0957, 0.0788], ["H", "2i", 0.2944, 0.1893, 0.6563], ["H", "2i", 0.4146, 0.3608, 0.067], ["O", "2i", 0.1454, 0.1693, 0.7043], ["O", "2i", 0.2081, 0.5525, 0.4578], ["O", "2i", 0.288, 0.7194, 0.854], ["O", "2i", 0.4206, 0.7776, 0.3707], ["N", "2i", 0.2397, 0.417, 0.0338]], "relaxed_in": "r²SCAN+rVV10", "starting_structure": "a measured one from the Crystallography Open Database"}, "values": {"sites": {"C1": {"Vzz_1e21_V_per_m2": 3.0, "asymmetry": 0.36}, "C2": {"Vzz_1e21_V_per_m2": 3.6, "asymmetry": 0.41}, "C3": {"Vzz_1e21_V_per_m2": 3.58, "asymmetry": 0.59}, "H1": {"Vzz_1e21_V_per_m2": 1.42, "asymmetry": 0.2, "isotope": "2H", "quadrupole_coupling_size_MHz": 0.098, "highest_NQR_line_MHz": 0.078}, "H2": {"Vzz_1e21_V_per_m2": 2.64, "asymmetry": 0.08, "isotope": "2H", "quadrupole_coupling_size_MHz": 0.182, "highest_NQR_line_MHz": 0.141}, "H3": {"Vzz_1e21_V_per_m2": 3.23, "asymmetry": 0.15, "isotope": "2H", "quadrupole_coupling_size_MHz": 0.223, "highest_NQR_line_MHz": 0.176}, "H4": {"Vzz_1e21_V_per_m2": 2.64, "asymmetry": 0.1, "isotope": "2H", "quadrupole_coupling_size_MHz": 0.182, "highest_NQR_line_MHz": 0.141}, "H5": {"Vzz_1e21_V_per_m2": 3.45, "asymmetry": 0.13, "isotope": "2H", "quadrupole_coupling_size_MHz": 0.239, "highest_NQR_line_MHz": 0.187}, "H6": {"Vzz_1e21_V_per_m2": 2.78, "asymmetry": 0.22, "isotope": "2H", "quadrupole_coupling_size_MHz": 0.192, "highest_NQR_line_MHz": 0.154}, "O1": {"Vzz_1e21_V_per_m2": -13.6, "asymmetry": 0.69, "isotope": "17O", "quadrupole_coupling_size_MHz": 8.4, "highest_NQR_line_MHz": 2.34}, "O2": {"Vzz_1e21_V_per_m2": 11.7, "asymmetry": 0.15, "isotope": "17O", "quadrupole_coupling_size_MHz": 7.23, "highest_NQR_line_MHz": 2.16}, "O3": {"Vzz_1e21_V_per_m2": -12.0, "asymmetry": 0.86, "isotope": "17O", "quadrupole_coupling_size_MHz": 7.43, "highest_NQR_line_MHz": 2.01}, "O4": {"Vzz_1e21_V_per_m2": -14.2, "asymmetry": 0.11, "isotope": "17O", "quadrupole_coupling_size_MHz": 8.77, "highest_NQR_line_MHz": 2.62}, "N": {"Vzz_1e21_V_per_m2": -6.88, "asymmetry": 0.43, "Vzz_axis": "at 89° to the line to its nearest atom, an H", "isotope": "14N", "quadrupole_coupling_size_MHz": 3.4, "highest_NQR_line_MHz": 2.92}}}, "ground_state": {"method": "r²SCAN+rVV10", "program": "dft", "energy_above_hull_meV_per_atom": 120, "magnetic_order": "none"}, "notes_on_the_results": {"notes": ["By Löwdin's projections, N's p orbital along the axis of Vzz holds 1.56 electrons, and the two across it 1.24 each on average. These counts move charge from anions to cations, so they compare only between sites with like neighbours, and to about 0.03 electron. In our tests such counts followed large changes of a gradient, but not always those of about 10%.", "Where the asymmetry is near 1, Vzz's sign and axis say little.", "The remaining notes are on the crystal's structure and ground state.", "Its volume ends 5% smaller than in the measured structure from which it began. The calculation leaves out thermal and zero-point expansion.", "Another structure of this formula, a measured one (COD 2102809) in space group P2_1/c, made of separate C₆H₁₂O₈N₂ molecules, lies 11 meV per atom below the crystal."]}, "run_times": {"this_property": ["r²SCAN+rVV10 single point with electric field gradients (28 atoms, 180 k-points): 13 s on 16 vCPUs (AMD EPYC).", "r²SCAN+rVV10 single point (28 atoms, 180 k-points): 20 s on 16 vCPUs (AMD EPYC).", "Together these used 8.8 vCPU-minutes."]}}